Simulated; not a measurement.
{"formula": "Y6SbO12", "space_group": "R-3", "property": "magnetic moments under pressure", "method": {"name": "r²SCAN, from cells of slightly less and more volume with the shape and atoms relaxed, at 0 K", "program": "dft", "known_error": "In our tests of r²SCAN on three strongly magnetic metals, the net moment's fall with pressure was within 12% of the measured one in two of them, but three times too small in YFe₂, and in 29 crystals whose d ln m/d ln V was 1 or more, another meta-GGA found no magnetic order in half, and typically differed by a factor of two in the rest."}, "notes": ["The values leave out spin–orbit coupling.", "The remaining notes are on the crystal's structure and ground state.", "Without a U, r²SCAN can turn an insulating oxide or halide with moments into a metal.", "r²SCAN can give a metal moments that are too large, or that the real one lacks, and can choose the wrong order."], "caution": "Some of these results are doubtful; see the notes after them.", "values": {"log_moment_slope_with_log_volume": 0.18, "hydrostatic_bulk_modulus_GPa": 160}, "structure": {"cell": {"a": 9.8, "c": 9.296}, "sites": [["Y", "18f", 0.0485, 0.259, 0.6501], ["Sb", "3a", 0, 0, 0], ["O", "18f", 0.0359, 0.2234, 0.4009], ["O", "18f", 0.0418, 0.1926, 0.8895]], "relaxed_in": "r²SCAN", "starting_structure": "a calculated one from the Alexandria database"}, "ground_state": {"method": "r²SCAN", "program": "dft", "energy_above_hull_meV_per_atom": 27, "magnetic_order": "ferromagnetic"}, "notes_on_the_results": {"notes": ["With 2% less and more volume (steps of 0.02 in ln V), and the shape and atoms relaxed, in the same magnetic order, the pressure changes by +3.34 and −3.06 GPa, which is a bulk modulus of 160 GPa. Each 1% of volume changes a by 0.33% and c by 0.34%.", "The integral of the spin density's size, which is 0.06 μB per atom, changes by −0.35% when squeezed and by +0.37% when stretched, so d ln m/d ln V is 0.18. The net moment doesn't change.", "Its elastic constants didn't settle whether the structure is mechanically stable, and these results are for it with its symmetry kept.", "The remaining notes are on the crystal's structure and ground state.", "The ground state's Fermi level lies about 0.1 eV below a gap of about 4.3 eV, with 1 hole between them for every 19 atoms."]}, "run_times": {"this_property": ["r²SCAN relaxation in a fixed cell, 5 runs (19 atoms, 325 k-points, spin-polarised): from 24 s to 43 s (both of those: 2 steps) on 16 vCPUs (AMD EPYC), summing to 3.0 min."]}}